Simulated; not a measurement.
{"formula": "Ba2Au5Ga3", "space_group": "Ibam", "property": "orbital make-up of the electronic states", "method": {"name": "r²SCAN, with Löwdin's projections of the states", "program": "our DFT code", "known_error": "In our tests on 61 crystals, our DFT code and VASP agreed within 0.05 eV on a centre and 1 point on a share nine times in ten, but another choice of orbitals often changes a share by 10 to 60% of itself, and typically moves a centre by 0.1 eV, or by 0.3 for an early metal's d and 0.7 for a metal's p."}, "notes": ["Our DFT code projects the states on free atoms' orbitals, made orthogonal by Löwdin's method, and our own script averages over energy, so counts and shares are approximate.", "A shell's centre is the mean energy of the middle 80% of its filled states, over all its element's atoms, and its marks are the means around their 10% and 90% points. Its count includes its share of the bonds, so a formally empty shell has one too.", "Energies are from the Fermi level, and states are counted down to −12 eV, or −17 for Ba 5p, Ga 4s and Ga 4p. A shell may have gaps between its marks, so its centre is a mean and needn't be a level. Weight in a distant band can pull a mark far out, and the centre too.", "Densities of states are of both spins, and are converged to about 5%, except beside narrow peaks and in dips. Those at the Fermi level are averaged over about 0.1 eV, so beside a steep edge they take in its tail.", "The rest of the states lies in shells that aren't named, such as most elements' outer s, or in no orbital, as between the atoms. Most metals' empty p shells aren't projected on, so their neighbours' counts and shares take in part of that weight.", "The empty d shell of Ba is projected on for the shares, and not for the counts.", "The d shell of Ba is wide enough to take in part of the neighbours' states, so its weight at the Fermi level can be too high.", "These states are calculated without spin–orbit coupling, which would split Au 5d and Ba 5p."], "values": {"filled_shells": {"Ba 5p": {"electrons_per_atom": 6.0, "centre_eV": -13.73, "lower_mark_eV": -13.8, "upper_mark_eV": -13.0}, "Au 5d": {"electrons_per_atom": 9.7, "centre_eV": -4.77, "lower_mark_eV": -5.8, "upper_mark_eV": -3.4}, "Ga 4s": {"electrons_per_atom": 1.5, "centre_eV": -6.28, "lower_mark_eV": -8.6, "upper_mark_eV": -1.4}, "Ga 4p": {"electrons_per_atom": 2.5, "centre_eV": -3.11, "lower_mark_eV": -6.9, "upper_mark_eV": -0.3}}, "states_at_the_fermi_level_per_eV_per_atom": 0.5, "mean_states_per_eV_per_atom_in_ranges_from_the_fermi_level": {"−1.5 to 0 eV": 0.35, "−0.3 to 0 eV": 0.41, "0 to 0.3 eV": 0.52, "0 to 1.5 eV": 0.46}, "shares_at_the_fermi_level_percent": {"Ga 4p": 46, "Ba 5d": 25, "Au 5d": 10, "Ga 4s": 4, "the rest": 16}, "states_at_the_fermi_level_per_eV_per_atom_of_its_element": {"Ba 5d": 0.62, "Au 5d": 0.095, "Ga 4s": 0.071, "Ga 4p": 0.77}}, "structure": {"cell": {"a": 10.16, "b": 13.314, "c": 6.872}, "sites": [["Ba", "8j", 0.2468, 0.1319, 0], ["Au", "4a", 0, 0, 0.25], ["Au", "8g", 0, 0.2501, 0.25], ["Au", "8j", 0.1345, 0.3923, 0], ["Ga", "4b", 0.5, 0, 0.25], ["Ga", "8j", 0.1111, 0.8752, 0]], "relaxed_in": "r²SCAN", "starting_structure": "a calculated one from the Alexandria database"}, "ground_state": {"method": "r²SCAN", "program": "our DFT code", "energy_above_hull_meV_per_atom": 12, "magnetic_order": "none"}, "notes_on_the_results": {"notes": ["Within 1.5 eV of the Fermi level the density of states, per eV and atom and averaged over about 0.1 eV, is highest (0.56) at +0.30 eV. Within 1.5 eV of the Fermi level it is lowest (0.23) at the lower end of that range."]}, "run_times": {"this_property": ["Our DFT code, r²SCAN single point with density of states, 2 runs (20 atoms, 6×6×6 k-mesh, 12×12×12 k-mesh for the density of states): 2.1 to 2.9 min each on 16 vCPUs (AMD EPYC).", "Of these, the runs added for the analysis of the shells (methods run: r²SCAN) used 47 vCPU-minutes.", "Of these, the runs added for the analysis of the Fermi level (methods run: r²SCAN) used 34 vCPU-minutes.", "A calculation may also rest on runs that weren't added for it."]}}